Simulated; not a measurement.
{"formula": "MgTi2O5", "space_group": "Cmcm", "property": "relaxed structure and ground state", "method": {"name": "BEEF-vdW", "program": "VASP 6.6.1", "in_general": "The crystal is relaxed with density functional theory in VASP, a plane-wave PAW code, using BEEF-vdW, a nonlocal van der Waals functional that was trained on molecules, solids and surfaces, with spin. DFT starts from a learned potential's guess (PET-MAD or PET-OMat) where that lies near the starting structure, and from the starting structure too where the guess goes far. A few collinear magnetic orders are tried wherever a moment survives, and the relaxation keeps the starting symmetry unless such an order lowers it. All this is at 0 K, for perfectly ordered crystals, without zero-point energy, spin–orbit coupling or a Hubbard U. VASP gives the energies, forces and stresses, and our own optimiser moves the atoms and the cell, with the stress corrected for the finite cutoff.", "caveats": ["Real samples have Mg and Ti partly exchanged. This is the fully ordered structure."]}, "values": {"volume_Å3_per_atom": 11.76, "density_g_per_cm3": 3.53, "formation_energy_eV_per_atom": -3.017, "band_gap_eV": 2.81, "least_direct_gap_eV": 2.87, "magnetic_order": "none"}, "structure": {"cell": {"a": 3.751, "b": 9.847, "c": 10.186}, "sites": [["Mg", "4c", 0, 0.1948, 0.25], ["Ti", "8f", 0, 0.1318, 0.5684], ["O", "4c", 0, 0.7837, 0.25], ["O", "8f", 0, 0.0457, 0.1126], ["O", "8f", 0, 0.3144, 0.0625]], "relaxed_in": "BEEF-vdW", "starting_structure": "a calculated one from the Materials Project", "before_relaxation": {"space_group": "Cmcm", "cell": {"a": 3.741, "b": 9.735, "c": 10.001}, "sites": [["Mg", "4c", 0, 0.1964, 0.25], ["Ti", "8f", 0, 0.1333, 0.5667], ["O", "4c", 0, 0.7832, 0.25], ["O", "8f", 0, 0.0469, 0.1132], ["O", "8f", 0, 0.3134, 0.0621]]}}, "notes_on_the_results": {"notes": ["Relaxed MgTi₂O₅: space group Cmcm, 16 atoms in the primitive cell, 11.76 Å³ per atom, 3.53 g/cm³", "Neighbours: Mg has 6 O (2 at 2.03, 2 at 2.07 and 2 at 2.24 Å). Ti has 6 O at 1.81 to 2.24 Å [TiO₆ octahedron, uneven bonds, angles 76 to 106°]. O1 has 2 Ti at 2.03 Å and 2 Mg at 2.07 Å. O2 has 2 Ti at 1.81 and 2.03 Å and 1 Mg at 2.03 Å. O3 has 3 Ti (2 at 1.95 and 1 at 2.24 Å, the nearest two 148° apart) and 1 Mg at 2.24 Å. The shortest Ti–Ti distance is 2.95 Å, Mg–Ti 3.14 Å and Mg–Mg 3.75 Å.", "Formation energy: −3.017 eV per atom, from hcp Mg (space group P6_3/mmc), hcp Ti (space group P6_3/mmc) and O₂ molecules.", "Magnetism: no moments survive from a start with parallel spins.", "Band gap (BEEF-vdW): 2.81 eV, indirect, from a point near k = (0.31, 0.06, 0.06) to the zone-boundary point k = (0, 1, 0). The least direct gap is 2.87 eV, at Γ. Here k is in the reciprocal axes of the conventional cell."]}, "run_times": {"this_calculation": ["VASP, BEEF-vdW single point, 2 runs (16 atoms): 57 s (24 k-points, spin-polarised, light settings) and 65 s (108 k-points) on 32 vCPUs (Intel Xeon).", "The learned potential PET-OMat, finite-difference Hessian to precondition DFT's relaxation (16 atoms): 10 s on 4 vCPUs (Intel Xeon).", "VASP, BEEF-vdW relaxation (16 atoms, 24 k-points, 3 steps): 2.1 min on 32 vCPUs (AMD EPYC).", "VASP, BEEF-vdW single point with band energies (16 atoms, 48 k-points, bands at 107 k-points): 2.2 min on 32 vCPUs (Intel Xeon).", "Together these used 3.4 vCPU-hours."]}}